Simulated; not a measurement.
{"what": "Modifying a surface, as before an etch: OH replaced by F, on Si₀.₅Ge₀.₅(100), with OH on each dimer's Si and H on its Ge, on alternate sides of the row", "coverage": "3 exchanges in the cell, which is 2.4 per nm², or 3/8 for each (1×1) cell of the unreconstructed face", "series": "The coverage changes, through 1, 2, 3 and 4 in the cell.", "method": "Plane-wave PAW DFT in our DFT code, with a smooth cutoff centred on 570 eV, a Γ-centred 3×3 mesh, a dipole correction, and Gaussian smearing of 0.02 eV, extrapolated to zero. Slabs and gases were relaxed in r²SCAN+rVV10. RPBE, rev-vdW-DF2 and HSE06 are single points on the r²SCAN+rVV10 structures and lattice, and of those only rev-vdW-DF2 has dispersion. The cell keeps the untreated lattice, so a modified layer can be strained. Energies have no zero-point, thermal or spin–orbit terms, and none is a barrier. Each slab's energy had a search for lower electronic states, spin-polarised ones included (a lighter one in HSE06). Each gas is the lowest of a few shapes, in each functional's own lowest spin, which needn't be the measured ground state.", "starting_surface": "Ge₂₈H₂₄O₄Si₂₈, over 122.5 Å². The slab was cut from the bulk crystal, with 7 atomic layers and an H-capped back. The lowest 2 layers and their H are held. The best arrangements from annealing with the learned potential PET-MAD-S were at most 0.01 eV lower in DFT. The alloy is one random arrangement, with each layer half Ge and every dimer Si–Ge, whereas Ge gathers at a real face.", "search": "Basin hopping with short anneals, on the learned potentials PET-MAD-XS and PET-MAD-S (1.6), which have no spin, tried 4,885 structures, with the added atoms on the surface, in its bonds and beneath it. The lowest structures with other added elements were also tried here, first on a learned potential. The surface's own atoms could move, but none was added or lost beyond the exchange, which fixes only the net composition. A structure didn't count if a molecule had come off (but for a hydride that hydrogen bonds hold), if two like added atoms had bonded, if one lay among the held atoms, or if it stood over 6 Å above the starting top. Nor did a plain overlayer beneath which Si and Ge had changed places, though in r²SCAN+rVV10 two such exchanges together lowered the bare face's mean reaction energies with H, F, Cl and Br by 1 to 14% (0.06 to 0.77 eV a cell). Nor did one in which another OH had come apart, though that can be downhill by itself. DFT calculated 16 of them and relaxed 3, with PET-MAD-S choosing the optimiser's steps. The lowest in this cell needn't be the real surface's form, nor one that it can reach.", "known_errors": "This kind's check against measurements passed for structures, and missed for energies and levels. In r²SCAN+rVV10, 25 bond lengths of adatoms on metals, Si and Ge were off by a mean 1.3% (0.03 Å), and the commonest site was right in all 30 layers, though for I on Ni(100) the lowest structure was a rebuilt one, and not the measured overlayer. It overbound H, O, Cl and I on metals by a mean 12% of the bond to the free atom (0.41 eV in 14 cases, against a mark of 8%), and by 28% in the four with a halogen. On those 14, rev-vdW-DF2 erred by 12% and RPBE by 5%. They take the lowest calculated coverage, which can be below the measured one. In r²SCAN+rVV10, eight changes of a work function, ionisation energy or electron affinity were off by a mean 38% (0.51 eV, against a mark of 25%), and 11 of 12 measured signs were right. The largest error was 87% (2.6 eV), for O on diamond, where the search found a rebuilt layer that the real surface needn't have. No binding energy was checked on a semiconductor. Against nine measured enthalpies of reactions among main-group gases, the bare electronic energies were off by a mean 2% (0.16 eV) in r²SCAN+rVV10, 8% in RPBE, 5% in rev-vdW-DF2 and 2% in HSE06. Against four of tungsten's fluorides, which also lack spin–orbit coupling, r²SCAN+rVV10 overbound by a mean 7% (0.9 eV). Removal energies haven't been checked against measurements, and aren't etch rates. They can jump by several eV between coverages, with how well the hole heals. Of about 1,600 whose remaining atoms another calculation also reached, a fifth were over 10% lower with the rest in its lowest known form. RPBE's removal energies can be far below the others'. In one test each on Si, TiN and HfO₂, relaxing the slabs in RPBE at its own volume raised them by 1, 5 and 19% (up to 0.65 eV), which closed under a fifth of that difference. A second search, twice as hard and from another seed, ended over 0.05 eV a cell above or below the first in 3 of 78 plain overlayers, and in 33 of 76 rebuilt layers. Those 33 differed by a median 3% of the mean reaction energy (0.04 eV), and four by over 10%. On the same structures and one k-point, VASP differed from our DFT code by a mean 0.7% in both 173 reaction energies (0.01 eV) and 100 removal energies (0.03 eV).", "lowest_structure_in_r²SCAN+rVV10": "The added atoms lie on the surface, and break none of its back bonds.", "reaction_energies_eV (negative is downhill)": [{"reaction": "OH(surface) + HF(g) → F(surface) + H₂O(g)", "mean_from_the_starting_surface": {"r²SCAN+rVV10": -0.41, "RPBE": -0.45, "rev-vdW-DF2": -0.39, "HSE06": -0.41}, "methods_on_its_sign": "they agree", "mean_from_2_to_3_in_the_cell": {"r²SCAN+rVV10": -0.4, "RPBE": -0.46, "rev-vdW-DF2": -0.39, "HSE06": -0.41}}, {"reaction": "OH(surface) + 1/2 F₂(g) → F(surface) + 1/2 O₂(g) + 1/2 H₂(g)", "mean_from_the_starting_surface": {"r²SCAN+rVV10": -0.73, "RPBE": -0.78, "rev-vdW-DF2": -0.67, "HSE06": -0.7}, "methods_on_its_sign": "they agree"}], "taking_off_an_atom": {"about": "The energy to take one atom of the surface into the gas, alone or with ligands from within 5 Å. PET-MAD-S ranked up to 12 unlike atoms that have enough within that reach, mostly with only their own and the nearest others, and DFT relaxed what the easiest of those left behind. That had no further search, so each value is an upper bound on its reaction's energy in this cell. A lone atom was taken from a modified site. Bonds and moves are net changes, since a like atom can drop into the hole. Only these products were tried.", "from_this_surface": [{"leaves_as": "SiF(g)", "its_unpaired_electrons_in_r²SCAN+rVV10": 1, "energy_eV": {"r²SCAN+rVV10": 5.72, "RPBE": 4.56, "rev-vdW-DF2": 5.05, "HSE06": 5.53}, "methods_on_the_sign": "they agree", "bonds_cut": {"Ge–Si": 3}, "its_ligands": "It had 1 of its 1 ligand already. For this product no atom was tried with its neighbours' ligands, which could cost less.", "atoms_tried": 3, "largest_move_of_the_rest_Å": 1.17}], "from_the_starting_surface": [{"leaves_as": "Si(g)", "its_unpaired_electrons_in_r²SCAN+rVV10": 2, "energy_eV": {"r²SCAN+rVV10": 6.33, "RPBE": 5.66, "rev-vdW-DF2": 5.86, "HSE06": 6.26}, "methods_on_the_sign": "they agree", "bonds_cut": {"Si–Si": 2, "Ge–Si": 1, "Si–O": 1}, "net_bonds_gained_by_the_rest": {"Si–O": 2}, "atoms_tried": 6, "largest_move_of_the_rest_Å": 2.49}, {"leaves_as": "GeH(g)", "its_unpaired_electrons_in_r²SCAN+rVV10": 1, "energy_eV": {"r²SCAN+rVV10": 5.8, "RPBE": 4.65, "rev-vdW-DF2": 5.09, "HSE06": 5.7}, "methods_on_the_sign": "they agree", "bonds_cut": {"Ge–Ge": 2, "Ge–Si": 1}, "its_ligands": "It had 1 of its 1 ligand already. For this product no atom was tried with its neighbours' ligands, which could cost less.", "atoms_tried": 4, "largest_move_of_the_rest_Å": 1.98, "doubts": ["Some of these results are doubtful; see the notes after them."], "notes_on_the_results": {"doubts": ["It has little or no gap in r²SCAN+rVV10, and the mesh was chosen for a slab with one.", "In HSE06 the program warned of: unconfirmed state."]}}]}, "the_modified_layer": {"about": "All in r²SCAN+rVV10, as means over each group. For the surface's own atoms, two numbers are the values before and after the modification. Bonds are judged by distance. A back bond joins two of the starting surface's atoms, other than H and terminal groups, and counts as broken once it's 25% longer or another atom has gone into it. ICOHP (more negative for a stronger covalent bond, and not a bond energy) and the bond order ICOBI come from our DFT code's own, still provisional projection, and compare only between bonds of the same elements. Bader's charges are left out where their basins are in doubt. Löwdin's depend on the projection, and show only trends.", "added_atoms": [{"atoms": "3 F, bonded to 1 Si", "height_over_those_Å": 1.51, "Bader_charge_e": -0.88, "Löwdin_charge_e": -0.47, "F–Si": {"length_Å": 1.611, "ICOHP_eV": -8.03, "ICOBI": 0.66}}], "lowest_and_highest_added_atom_over_the_starting_top_Å": [-0.66, -0.6], "mean_distance_to_the_nearest_like_added_atom_Å": {"F": 5.26}, "the_surface's_atoms": [{"atoms": "3 Si, bonded to 1 F of the added atoms", "rise_Å": -0.03, "Bader_charge_e": [1.08, 1.02], "change_of_Löwdin_charge_e": 0.07, "back_bonds_an_atom": {"before": 3.0, "kept": 3.0}, "kept_back_bonds": {"to": "Ge, Si", "length_Å": [2.405, 2.4], "ICOHP_eV": [-5.36, -5.44], "ICOBI": [0.872, 0.883]}}], "broken_back_bonds_in_the_cell": 0}, "levels_eV": {"about": "The edges are the highest filled and lowest empty levels on the mesh, from the vacuum over the top face. The whole slab's are often states of its untreated back, so the upper half's take only levels with a third or more of their weight above about the starting slab's middle, and can jump by 1 eV or more as a level crosses that share. They are a thin slab's, which may be surface states, and aren't the bulk's ionisation energy or electron affinity.", "edges": {"r²SCAN+rVV10": {"before": {"whole_slab": [-4.7, -3.37], "upper_half": [-4.7, -3.37]}, "after": {"whole_slab": [-5.39, -4.06], "upper_half": [-5.39, -4.06]}}, "HSE06": {"before": {"whole_slab": [-4.96, -3.23], "upper_half": [-4.96, -3.23]}, "after": {"whole_slab": [-5.64, -3.92], "upper_half": [-5.64, -3.92]}}}, "rise_of_the_vacuum_level_over_the_held_atoms'_potential": {"r²SCAN+rVV10": 0.7, "RPBE": 0.67, "rev-vdW-DF2": 0.67, "HSE06": 0.7}}, "other_structures": {"others_that_r²SCAN+rVV10_relaxed_to_within_0.01_to_0.2_eV_a_cell": 1}, "structure": {"about": "Relaxed in r²SCAN+rVV10, in Cartesian Å, and without its 56 deepest atoms.", "cell": [[11.067, 0.0, 0.0], [0.0, 11.067, 0.0], [0.0, 0.0, 31.0]], "added": ["F 10.88 5.63 12.62", "F 5.70 5.51 12.60", "F 0.13 11.03 12.55"], "others": ["H 5.75 0.45 13.27", "O 5.36 10.91 12.63", "H 8.18 2.99 12.61", "H 2.83 2.52 12.59", "H 2.66 8.54 12.58", "H 8.38 8.15 12.56", "Ge 7.78 3.32 11.16", "Ge 3.26 2.17 11.16", "Ge 2.27 8.87 11.13", "Ge 8.79 7.79 11.13", "Si 5.00 0.43 11.13", "Si 10.52 6.06 11.12", "Si 6.07 5.07 11.09", "Si 0.51 10.58 11.05", "Ge 4.21 4.08 9.96", "Ge 6.83 1.43 9.94", "Ge 1.30 6.98 9.93", "Si 9.76 9.61 9.92", "Ge 9.64 4.23 9.85", "Si 6.99 6.85 9.85", "Si 4.08 9.77 9.84", "Si 1.46 1.30 9.82"]}, "run_times": ["r²SCAN+rVV10 relaxation of the starting surface in our DFT code, with other functionals' single points (84 atoms): 1,372 s on 16 vCPUs (AMD EPYC 9755).", "r²SCAN+rVV10 relaxations of a gas in our DFT code, with other functionals' single points, 8 runs (1 to 3 atoms): 29 to 1,851 s each on 8 vCPUs (AMD EPYC).", "r²SCAN+rVV10 relaxations with the treatment undone, in our DFT code (84 atoms): 667 s on 16 vCPUs (AMD EPYC).", "r²SCAN+rVV10 relaxations of the surfaces that products leave behind, in our DFT code, with other functionals' single points (82 atoms): 19,327 s on 32 vCPUs (Intel Xeon).", "HSE06 single points in our DFT code, from r²SCAN+rVV10's states (82 atoms): 141 s on one H100.", "basin hopping on the learned potentials PET-MAD-XS and PET-MAD-S (1.6), 2 runs (81 atoms): 832 to 1,130 s each on 16 vCPUs (AMD EPYC).", "r²SCAN+rVV10 relaxations of a coverage's candidates in our DFT code, with other functionals' single points (81 atoms): 1,819 s on 16 vCPUs (AMD EPYC).", "relaxations with a learned potential, and not DFT (81 atoms): 1 s on one shared H100.", "r²SCAN+rVV10 relaxations of the surfaces that products leave behind, in our DFT code, with other functionals' single points (79 atoms): 2,630 s on 16 vCPUs (AMD EPYC).", "HSE06 single points in our DFT code, from r²SCAN+rVV10's states (81 atoms): 3,683 s on 32 vCPUs (AMD EPYC 9755)."]}